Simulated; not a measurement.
{"formula": "Ce4Pd12Sn25", "space_group": "Im-3", "property": "relaxed structure and formation energy", "method": {"name": "r²SCAN", "program": "dft", "known_error": "On alloys and other crystals with few anions or none in our tests, it missed measured formation enthalpies by 0.05 eV per atom and volumes by 1.5% on average. Its competing phases and elements may have used any of our builds. Put on one zero, their energies agreed within 0.13 meV per atom in nine of ten, but about one magnetic run in fifty ended in another state."}, "notes": ["A learned potential took the relaxation's first steps, and DFT finished it. No distortion of lower symmetry was looked for, except any that an order of spins or orbitals brings, so the crystal may be unstable against one.", "The hull is built from a list of measured and predicted phases of these elements, in the same method. Most of those were relaxed by a learned potential and then loosely by DFT, which in a few left the potential's cell as it was.", "In our tests the cohesive energies of 22 transition metals missed by 0.4 eV per atom on average, and a compound carries its elements' errors in proportion.", "The states at the Fermi level are averaged over about 0.1 eV.", "A label such as Sn1 counts that element's sites, in the structure's order.", "The formation energy is relative to fcc Ce, fcc Pd (ferromagnetic in r²SCAN, unlike the real metal; the moments lower that metal by about 10 meV per Pd atom) and grey Sn.", "Our list of phases has no other structure of this formula, so none was compared.", "r²SCAN leaves the 4f electron of trivalent Ce at the Fermi level, which can make an insulator a metal. A partly filled 4f shell has several states in r²SCAN, and a calculation can end in one that is up to 0.1 eV per atom above the lowest. r²SCAN puts grey tin, the reference for Sn, about 0.1 eV per atom too far below white tin, the metal (against the real difference in Mehl et al., arXiv:2010.07168). So a metal's formation energy can be about 0.1 eV too high for each Sn atom, as our fit to measured intermetallics also finds, with a wide scatter. That changes its energy above the hull only where elemental Sn is a competing phase.", "r²SCAN can give a metal moments that are too large, or that the real one lacks, and can choose the wrong order.", "The moment on Ce is the spin alone, without the orbital moment, which opposes the spin and is usually larger."], "caution": "Some of these results are doubtful; see the notes after them.", "values": {"formation_energy_eV_per_atom": -0.494, "energy_above_hull_meV_per_atom": 10, "cohesive_energy_eV_per_atom": 4.07, "band_gap_eV": 0.0, "states_at_fermi_level_per_eV_per_atom": 0.34, "unenhanced_sommerfeld_coefficient_mJ_per_K2_per_mol_of_atoms": 0.81, "density_g_per_cm3": 8.42, "volume_Å3_per_atom": 23.1, "magnetic_order": "antiferromagnetic", "kind_of_order_is_decided_in_this_method": false, "net_moment_μB_per_formula_unit": 0.0, "dimensions_of_bonding": 3, "is_polar": false, "nearest_neighbours_Å": {"Pd–Sn": 2.64, "Sn–Sn": 2.98, "Ce–Pd": 3.37}, "neighbours": {"Ce": "6 Pd at 3.37 Å and 12 Sn (6 at 3.47 and 6 at 3.80 Å)", "Pd": "6 Sn at 2.64 to 2.79 Å and 2 Ce at 3.37 Å", "Sn1": "12 Sn at 3.45 Å [icosahedron]", "Sn2": "3 Pd (1 at 2.64 and 2 at 2.71 Å), 5 Sn (1 at 3.05 and 4 at 3.44 to 3.52 Å) and 2 Ce at 3.47 Å", "Sn3": "3 Pd (1 at 2.66 and 2 at 2.79 Å), 9 Sn at 2.98 to 3.80 Å and 2 Ce at 3.80 Å"}, "lowest_mixture_of_other_formulas": [{"formula": "PdSn2", "space_group": "Fm-3m", "share_of_atoms": 0.488, "formation_energy_eV_per_atom": -0.338, "structure_is_by_analogy": true}, {"formula": "Ce3Pd4Sn6", "space_group": "Pnma", "share_of_atoms": 0.423, "formation_energy_eV_per_atom": -0.804, "structure_is_from": "the Materials Project"}, {"formula": "Sn", "share_of_atoms": 0.089}], "energy_above_that_mixture_meV_per_atom": 10}, "structure": {"cell": {"a": 12.373}, "sites": [["Ce", "8c", 0.25, 0.25, 0.25], ["Pd", "24g", 0, 0.1669, 0.3195], ["Sn", "2a", 0, 0, 0], ["Sn", "24g", 0, 0.2498, 0.1232], ["Sn", "24g", 0, 0.3733, 0.3796]], "relaxed_in": "r²SCAN", "before_relaxation": {"source": "a calculated one from the Materials Project", "space_group": "Im-3", "cell": {"a": 12.397}, "sites": [["Ce", "8c", 0.25, 0.25, 0.25], ["Pd", "24g", 0, 0.1672, 0.3195], ["Sn", "2a", 0, 0, 0], ["Sn", "24g", 0, 0.2505, 0.1235], ["Sn", "24g", 0, 0.3729, 0.3783]]}}, "notes_on_the_results": {"notes": ["The PdSn₂ in the mixture lies 7 meV per atom below a measured form, which is in space group I4_1/acd (COD 1536200).", "The relaxed crystal is itself among the listed phases, one from the Materials Project, and the Materials Project or the COD lists a sample in its space group.", "The magnetic order is undecided, since the states that were compared may fill their orbitals differently.", "Its bands and formation energy have no values with spin–orbit coupling, since the run with it ended with other moments than the run without, which may or may not be the coupling's doing. Those runs have no gap, with the coupling or without it."]}, "run_times": {"relaxation_and_ground_state": ["The learned potential PET-MAD, first guess at the structure, which DFT may not use (41 atoms): 13 s on 4 vCPUs (AMD EPYC).", "r²SCAN single point, 3 runs (spin-polarised): from 22 min (41 atoms, 4×4×4 k-mesh, light settings) to 27 min (82 atoms, 32 k-points, light settings) on 16 vCPUs (Intel Xeon), summing to 72 min.", "r²SCAN single point, 3 runs (spin-polarised, light settings): from 28 min (41 atoms, 4×4×4 k-mesh) to 1.9 h (82 atoms, 32 k-points) on 32 vCPUs (Intel Xeon), summing to 2.9 h.", "r²SCAN relaxation, with its SCF unconverged, 3 runs (41 atoms, spin-polarised): from 8.2 min (4×4×4 k-mesh) to 79 min (5×5×5 k-mesh) on 16 vCPUs (Intel Xeon), summing to 1.7 h.", "r²SCAN relaxation, 3 runs (41 atoms, spin-polarised): from 51 min (5×5×5 k-mesh, 4 steps) to 2.6 h (5×5×5 k-mesh, 2 steps) on 32 vCPUs (Intel Xeon), summing to 4.6 h.", "r²SCAN single point (41 atoms, 4×4×4 k-mesh, light settings): 14 s on 16 vCPUs (Intel Xeon).", "r²SCAN single point, with its SCF unconverged, 3 runs (spin-polarised, light settings): from 4.0 min (41 atoms, 4×4×4 k-mesh) to 53 min (82 atoms, 32 k-points) on 16 vCPUs, summing to 64 min.", "r²SCAN single point with band energies, with its SCF unconverged (41 atoms, 5×5×5 k-mesh, bands at 68 k-points, spin-polarised): 75 min on 16 vCPUs (Intel Xeon).", "r²SCAN single point with band energies (41 atoms, 5×5×5 k-mesh, bands at 68 k-points, spin-polarised): 55 min on 16 vCPUs (AMD EPYC).", "r²SCAN single point with density of states (41 atoms, 3×3×3 k-mesh, 6×6×6 k-mesh for the density of states, spin-polarised): 7.9 min on 32 vCPUs (Intel Xeon).", "r²SCAN+SOC single point with density of states, with its SCF unconverged, 2 runs (41 atoms, 3×3×3 k-mesh, 6×6×6 k-mesh for the density of states): 1.9 to 2.4 h each on 16 vCPUs (Intel Xeon).", "r²SCAN+SOC single point with density of states (41 atoms, 3×3×3 k-mesh, 6×6×6 k-mesh for the density of states): 4.0 h on 32 vCPUs (Intel Xeon).", "Together these used 541 vCPU-hours."]}}